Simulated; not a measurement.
{"formula": "Cd2OSe", "space_group": "I-42d", "property": "point defect", "of": {"defect": "Li on Cd's site"}, "method": {"name": "DD-RSH-CAM supercell at one k-point, with the atoms held where r²SCAN left them after a search in PBEsol, and corrected for its size", "program": "VASP 6.6.1, with our DFT code for the band gap and the permittivities, and pydefect 0.10.1 for the correction", "known_error": "Four deep acceptors' levels were 0.4 to 1.2 eV deeper than measured."}, "notes": ["Charges from +1 to −1 were calculated, in a supercell of 48 atoms whose images lie 10.4 Å apart. There, at one mean-value k-point, away from Γ, VASP relaxed nine defect structures with PBEsol, and then, with r²SCAN, the best at each charge that the defect held. A relaxation stops, often at its first step in the second functional, once it is predicted to gain under 4 meV more in the first or 8 meV in the second, and that gain is counted. One that runs out of steps may have up to 50 meV left. The size correction (after Kumagai and Oba) uses a static permittivity of 12.2 to 12.7 by axis, from our DFT code's perturbation theory with r²SCAN. That functional gives this crystal a direct gap of only 0.29 eV, so the permittivity is a rough one, from a coarse k-mesh that avoids the points of high symmetry.", "This Li has no valence electron left to give once the defect's charge is −1, so at +1 the further holes are on the host's atoms. Only the nearest neighbours are listed, so longer bonds may be left out.", "In our tests on nine oxides of Zn, Cd or main-group metals, DD-RSH-CAM's gap was always wider than the measured one, by 0.7 eV on average. So this gap may be too wide, and levels may lie nearer one edge or both than is given.", "The remaining notes are on the crystal's structure and ground state.", "The gap of an oxide of Zn, Cd, In or tetravalent Sn in r²SCAN is often half the real one."], "caution": "Some of these results are doubtful; see the notes after them.", "values": {"host_band_gap_eV": 1.14, "stable_charges": null, "transition_levels": [{"charges": "+1/-1", "above_valence_band_eV": null, "below_conduction_band_eV": null}]}, "structure": {"cell": {"a": 5.609, "c": 10.962}, "sites": [["Cd", "8d", 0.1815, 0.25, 0.125], ["O", "4a", 0, 0, 0], ["Se", "4b", 0, 0, 0.5]], "relaxed_in": "r²SCAN", "starting_structure": "a calculated one from the Alexandria database"}, "ground_state": {"method": "r²SCAN", "program": "our DFT code", "energy_above_hull_meV_per_atom": 84, "magnetic_order": "none"}, "notes_on_the_results": {"notes": ["Those differ slightly, which adds to the error of any difference between the runs, and can by itself fail a check.", "VASP then ran DD-RSH-CAM on three of the defect's structures and on the perfect cell, with the atoms held. Those are the states that were stable in r²SCAN or might become so, and the hybrid hasn't tested any other charge. The valence-band top is the perfect cell's highest level, moved by r²SCAN's step from its k-point to the true top, and the gap of 1.1 eV is DD-RSH-CAM's by our DFT code. DD-RSH-CAM's share of exact exchange falls from 100% at short range to 13% at long range, which is the inverse of the crystal's electronic permittivity, and is half way between at 0.4 Å.", "As the Fermi level rises through the gap, the defect's charge seems to go from +1 to −1. (+1/−1) isn't settled: at a charge of 0, not every starting structure settled in the search for a distortion that traps its electron. Whatever that state's energy, the charges +1 and −1 cross 0.98 eV above the valence-band top and 0.15 eV below the conduction-band bottom, so the donor level is at least that deep. The charge of −1 may not be stable at all, since the state at a charge of 0 may lie lower.", "Counting from the valence-band top, the study from r²SCAN's energies, in HSE06's gap of 0.8 eV, has (+1/−1) at 0.66 eV. That puts (+1/−1) 0.17 eV below HSE06's conduction-band bottom.", "At a charge of −1, it has 2 O at 1.98 Å and 2 Se at 2.67 Å, where Cd had 2 O at 2.21 Å and 2 Se at 2.65 Å, and lies 0.3 Å off the site. At a charge of +1, it has 2 O at 1.93 Å and 2 Se at 2.71 Å, where Cd had 2 O at 2.21 Å and 2 Se at 2.65 Å, and lies 0.6 Å off the site, and 2 Se atoms have moved 0.8 Å towards the defect's site, and two Se have formed a bond of 2.40 Å.", "Not every starting structure settled in the search for a distortion that traps an electron at a charge of +1, so a lower state at a charge of 0 may have been missed.", "These further numbers aren't settled. By DD-RSH-CAM's own states, at +1, 0 and −1, (+1/0) lies 0.14 eV inside the conduction band."]}, "run_times": {"this_property": ["Our DFT code, r²SCAN DFPT permittivity and Born charges with their ground state (8 atoms, 245 k-points, further k-points of its own for the field's response): 34 s on 16 vCPUs (AMD EPYC).", "Our DFT code, RPA@r²SCAN dielectric matrix at one q-point with its ground state (8 atoms, 4 k-points, 719 empty bands, 150 eV screening cutoff): 11 s on 16 vCPUs (AMD EPYC).", "Our DFT code, DD-RSH-CAM single point (8 atoms, 5×5×5 k-mesh): 74 s on 16 vCPUs (AMD EPYC).", "Our DFT code, r²SCAN single point (8 atoms, 75 k-points): 8 s on 4 vCPUs (Intel Xeon Platinum 8375C).", "Our DFT code, HSE06 single point (8 atoms, 5×5×5 k-mesh): 34 s on 16 vCPUs (AMD EPYC).", "Our DFT code, HSE06 single point with band energies (8 atoms, 5×5×5 k-mesh, bands at 3 k-points): 47 s on 16 vCPUs (AMD EPYC).", "Our DFT code, r²SCAN single point with band energies (8 atoms, 5×5×5 k-mesh, bands at 4 k-points): 7 s on 4 vCPUs (AMD EPYC).", "Our DFT code, r²SCAN DFPT permittivity and Born charges with their ground state (8 atoms, 75 k-points): 7.1 min on 4 vCPUs (Intel Xeon 6975P-C).", "Our DFT code, r²SCAN DFPT Γ-point phonons with their ground state (8 atoms, 75 k-points): 57 min on 4 vCPUs (Intel Xeon Platinum 8375C).", "pydefect, finite-size charge corrections, 13 runs: 2 to 3 s each on 4 vCPUs, summing to 34 s.", "Its runs, timed or not, include those on the perfect crystal, and the semilocal search for the defect's structures."]}}